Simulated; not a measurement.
{"formula": "K2MgThTe4", "space_group": "P2/m", "property": "orbital make-up of the electronic states", "method": {"name": "r²SCAN+rVV10, with Löwdin's projections of the states", "program": "our DFT code", "known_error": "In our tests on 61 crystals, our DFT code and VASP agreed within 0.05 eV on a centre and 1 point on a share nine times in ten, but another choice of orbitals often changes a share by 10 to 60% of itself, and typically moves a centre by 0.1 eV, or by 0.3 for an early metal's d and 0.7 for a metal's p."}, "notes": ["Our DFT code projects the states on free atoms' orbitals, made orthogonal by Löwdin's method, and our own script averages over energy, so counts and shares are approximate.", "A shell's centre is the mean energy of the middle 80% of its filled states, over all its element's atoms, and its marks are the means around their 10% and 90% points. Its count includes its share of the bonds, so a formally empty shell has one too.", "Energies are from the valence-band top, and states are counted down to −12 eV, or −17 for K 3p, Th 6d, Te 5s and Te 5p. A shell may have gaps between its marks, so its centre is a mean and needn't be a level. Weight in a distant band can pull a mark far out, and the centre too.", "The shares of the highest filled and the lowest empty state are means over any states that are degenerate with them. Those within 0.3 eV can differ, since a flatter band nearby can outweigh that state.", "In reality the 5f states of Th are much changed by spin–orbit coupling and by correlation, which are left out, so their figures are only a rough guide.", "The rest of the states lies in shells that aren't named, such as most elements' outer s, or in no orbital, as between the atoms. Most metals' empty p shells aren't projected on, so their neighbours' counts and shares take in part of that weight.", "The d shell of Th is wide enough to take in part of the neighbours' states, so its weight in the filled states can be too high.", "The f shell of Th is empty in the free atom, so its count is mixed in from other states, and its weight in the filled states depends much on the projection.", "r²SCAN puts the empty f levels of Th too low, so their share of the lowest empty states can be too high.", "These states are calculated without spin–orbit coupling, which would split Te 5p, Th 5f and Th 6d.", "The remaining notes are on the crystal's structure and ground state.", "The gap in r²SCAN+rVV10 is typically 20 to 30% too narrow, by our tests.", "With spin–orbit coupling a gap in r²SCAN+rVV10 is usually too narrow, so it needn't be nearer the real one than the gap without."], "values": {"filled_shells": {"K 3p": {"electrons_per_atom": 6.0, "centre_eV": -13.62, "lower_mark_eV": -13.7, "upper_mark_eV": -13.5}, "Th 6d": {"electrons_per_atom": 2.4, "centre_eV": null, "lower_mark_eV": null, "upper_mark_eV": -1.0}, "Th 5f": {"electrons_per_atom": 0.6, "centre_eV": -0.92, "lower_mark_eV": -3.2, "upper_mark_eV": -0.3}, "Te 5s": {"electrons_per_atom": 1.8, "centre_eV": -9.88, "lower_mark_eV": -10.4, "upper_mark_eV": -9.0}, "Te 5p": {"electrons_per_atom": 4.9, "centre_eV": -1.46, "lower_mark_eV": -2.8, "upper_mark_eV": -0.4}}, "shares_within_0.3_eV_of_the_valence_band_top_percent": {"Te 5p": 90, "Th 5f": 6, "Th 6d": 2, "the rest": 3}, "shares_within_0.3_eV_of_the_conduction_band_bottom_percent": {"Th 6d": 72, "Te 5p": 8, "Th 5f": 6, "Te 5s": 1, "the rest": 13}, "shares_of_the_highest_filled_state_percent": {"Te 5p": 83, "Th 5f": 15, "the rest": 2}, "shares_of_the_lowest_empty_state_percent": {"Th 6d": 77, "Te 5p": 7, "the rest": 16}}, "structure": {"cell": {"a": 7.689, "b": 4.51, "c": 8.531, "beta": 108.16}, "sites": [["K", "1a", 0, 0, 0], ["K", "1e", 0.5, 0.5, 0], ["Mg", "1f", 0, 0.5, 0.5], ["Th", "1g", 0.5, 0, 0.5], ["Te", "2m", 0.2261, 0, 0.7027], ["Te", "2n", 0.2565, 0.5, 0.2831]], "relaxed_in": "r²SCAN+rVV10", "starting_structure": "a calculated one from the Alexandria database"}, "ground_state": {"method": "r²SCAN+rVV10", "program": "our DFT code", "energy_above_hull_meV_per_atom": 31, "magnetic_order": "none"}, "notes_on_the_results": {"notes": ["Part of Th 6d lies far down, among the s bands, which pull its lower mark down to −9.3 eV, and can pull its centre too, which comes out at −2.70 eV, so neither is given as a value.", "The highest energy at which K 3p holds most of the states is −13.49 eV, and the next band begins 2.75 eV above that."]}, "run_times": {"this_property": ["Our DFT code, r²SCAN+rVV10 single point with density of states (8 atoms, 72 k-points, 672-point k-mesh for the density of states): 44 s on 16 vCPUs (Intel Xeon)."]}}